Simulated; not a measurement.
{"material": "amorphous SiO₂/largely crystalline HfO₂ with an oxide layer of 75% La and 25% Lu", "family": "dipole layers between amorphous silica and largely crystalline hafnia", "design": {"dopant": "Lu", "codopant": "La", "share": 75}, "added_cations_1e14_per_cm2": {"La": 5.44, "Lu": 1.81}, "method": "Learned potentials made this structure. NEP89 quenched the two films, and PET-MAD relaxed them, and then, with every mass set to 25 u, melted the middle of the stack at 5000 K, held it at 3200 K for 4.5 ps, cooled it to 1400 K in 9 ps and then to 100 K, and relaxed it. r²SCAN at 500 eV (PAW, Γ point, dipole correction) then relaxed it for up to 12 steps, towards 0.12 eV/Å. Atoms tagged 0 stayed where the potentials put them, and those tagged 2 moved as one body. The undoped stacks' and crystalline oxides' values were calculated beforehand in the DFT code, with the same PAW files. A threshold shift is the vacuum step of a blank, which is the same stack with a layer of HfO₂, less this stack's.", "check_against_measurements": "This method missed its check: for six elements, differences between mean shifts were 0.32 V off, where 0.25 was allowed and predicting no change gives 0.44. That supports a large change's direction, and not its size. The other quantities are unchecked. No measured shift was compared for Lu.", "limits": "There is no silicon channel, gate metal or fixed charge, and the layer was put at the interface by hand. The potentials have no explicit long-range electrostatics. PET-MAD's energies favour large dipoles more than r²SCAN's do, so it probably exaggerates differences between layers. The slab's free faces can set its gap. The melt's height is fixed by an assumed volume for each oxide, which the added thickness mostly repeats.", "note": "This is one small glass. Its step scatters from glass to glass by 0.6 to 1.2 V, depending on the layer, so only the mean of many is a prediction. A state's shares are as the DFT code divides it among the atoms, and another division would give other shares.", "zero_of_the_shifts": "The blank only adds HfO₂ to HfO₂, which should shift nothing, yet its vacuum step lies 0.26 ± 0.05 V from that of the stack with no layer, for an unknown cause. So the zero of these shifts is unsure by about that much, and those from the blank were mostly more negative than the measured ones.", "threshold_shift_of_all_cells_V": {"mean": -0.518, "standard_error": 0.065, "cells": 128, "mean_from_the_stack_with_no_layer": -0.254}, "r2SCAN": {"vacuum_step_hafnia_less_silica_eV": -0.105, "slab_gap_eV": 3.428, "highest_filled_state_shares": {"Si": 0.01, "O": 0.93, "Hf": 0.03, "La": 0.03, "Lu": 0.01}, "lowest_empty_state_shares": {"Si": 0.42, "O": 0.57, "Hf": 0.0, "La": 0.01, "Lu": 0.0}, "threshold_shift_V": -1.162, "largest_force_left_eV_per_angstrom": 0.501, "dopants": {"La": {"effective_coordination_number": 5.53, "oxygen_bond_angstrom": 2.425, "share_of_its_oxygens_on_Si": 0.5, "share_of_its_oxygens_on_Hf": 0.57}, "Lu": {"effective_coordination_number": 5.73, "oxygen_bond_angstrom": 2.194, "share_of_its_oxygens_on_Si": 0.09, "share_of_its_oxygens_on_Hf": 0.91}}, "Si_O_Si_bridges": 42, "oxygens_on_one_Si": 12, "O_O_bonds": 0}, "structure_from_the_learned_potentials": {"cell_angstrom": [10.5, 10.5, 29.0], "elements": "Si O Si O O O O O O Si O O Si O O O Si O O O Si O O O Si O O O O O Si O Si Si Si Si Si Si O O O O O Si Si O O O Si O O Si O Si Si O O Si O Si O O O O Si O O O O O Si O O O O Hf O O O O Hf O O Hf O Hf Hf O O O O O Hf O Hf O Hf O Hf Hf Hf O Hf O Hf O Hf O Hf O O Hf O O Hf O Hf O O O O O O Hf Hf Hf Hf O O O O Hf O O O O O O O O O Hf O O La O O La O O La Lu O Lu O O O La La La O O O O", "tags": "11010110011110111000000011111010111100011100100100101001100110111001000112222112122212121111211211121212221122211211221112111221122222221111221211111111111111111111", "positions_angstrom": [[6.882, 8.141, 15.072], [7.765, 7.013, 15.926], [9.562, 9.841, 6.321], [0.196, 8.877, 11.951], [8.583, 8.67, 5.713], [2.398, 1.476, 14.191], [0.869, 0.953, 11.684], [3.155, 3.699, 7.876], [9.185, 4.072, 5.616], [3.88, 6.836, 10.713], [2.658, 0.207, 9.854], [1.342, 8.346, 9.647], [7.837, 7.761, 9.491], [2.905, 9.26, 7.609], [3.909, 8.221, 9.81], [6.12, 3.102, 10.165], [2.702, 9.172, 9.243], [1.441, 1.63, 7.312], [7.373, 2.01, 5.796], [2.531, 6.176, 7.326], [7.741, 3.559, 6.247], [5.068, 5.57, 7.606], [2.299, 7.861, 5.385], [6.284, 1.317, 8.067], [2.071, 1.507, 10.689], [1.518, 2.638, 9.626], [9.274, 8.519, 9.671], [3.08, 2.272, 11.726], [7.2, 9.674, 15.523], [8.574, 0.166, 7.338], [6.369, 7.58, 12.106], [7.752, 3.458, 7.903], [2.982, 4.173, 15.651], [6.69, 2.681, 8.822], [3.442, 2.389, 13.348], [3.397, 8.296, 12.989], [7.122, 0.737, 6.811], [2.515, 6.272, 5.708], [0.587, 4.054, 7.331], [7.157, 8.138, 13.48], [2.783, 7.848, 14.395], [3.46, 5.602, 9.727], [2.121, 0.061, 5.408], [1.067, 1.28, 5.743], [8.742, 5.69, 11.138], [4.037, 5.784, 5.231], [10.129, 0.573, 5.408], [10.196, 6.549, 11.198], [3.575, 5.255, 8.16], [0.416, 9.106, 6.833], [6.057, 6.843, 18.151], [7.108, 8.424, 6.412], [8.774, 4.154, 11.55], [5.492, 5.781, 6.045], [1.964, 9.177, 6.283], [6.876, 8.306, 10.684], [8.452, 1.851, 14.883], [1.657, 3.068, 8.048], [7.347, 8.009, 7.971], [1.048, 10.126, 12.647], [8.153, 6.159, 9.657], [6.373, 9.893, 6.252], [3.928, 5.36, 16.193], [2.609, 9.674, 12.539], [0.037, 8.054, 10.56], [0.985, 2.749, 5.034], [1.237, 5.369, 5.16], [5.29, 6.354, 11.41], [6.233, 7.219, 5.779], [6.572, 4.59, 5.719], [0.334, 4.105, 5.731], [7.576, 6.271, 12.143], [0.685, 9.58, 19.702], [2.352, 8.243, 22.146], [0.59, 3.31, 23.961], [4.101, 7.129, 22.433], [5.847, 5.723, 21.947], [7.598, 9.646, 20.118], [6.118, 9.542, 18.09], [7.606, 0.503, 23.898], [5.826, 0.297, 19.689], [4.097, 3.314, 23.959], [0.596, 0.501, 23.904], [4.095, 1.878, 22.434], [0.591, 6.526, 20.302], [0.601, 7.127, 22.439], [9.24, 5.673, 19.884], [7.593, 3.312, 23.957], [5.584, 4.3, 18.111], [7.712, 4.314, 16.821], [2.232, 7.138, 18.294], [5.442, 7.525, 15.518], [9.344, 4.462, 23.534], [9.717, 4.333, 18.487], [7.565, 8.274, 18.634], [2.34, 0.466, 21.949], [9.287, 0.368, 19.756], [2.814, 7.1, 11.926], [7.572, 3.105, 18.474], [2.343, 4.461, 23.534], [2.503, 5.799, 19.817], [5.845, 2.994, 22.139], [0.579, 8.247, 18.045], [4.094, 5.753, 23.9], [0.591, 1.876, 22.432], [4.108, 8.562, 23.961], [5.994, 5.534, 16.292], [3.974, 9.745, 19.498], [5.846, 4.463, 23.528], [7.601, 8.562, 23.959], [5.852, 8.246, 22.137], [5.767, 5.63, 19.801], [9.886, 5.236, 14.458], [9.344, 5.722, 21.953], [4.004, 3.038, 18.671], [5.904, 1.789, 18.193], [9.354, 9.714, 23.53], [9.355, 8.244, 22.146], [4.127, 1.697, 20.268], [7.518, 4.44, 19.954], [7.572, 6.954, 20.296], [0.606, 8.559, 23.966], [0.39, 10.099, 14.099], [2.328, 0.254, 19.861], [2.457, 0.875, 16.178], [7.597, 1.878, 22.428], [5.854, 9.711, 23.529], [9.282, 6.97, 18.349], [1.716, 9.645, 17.066], [5.849, 0.47, 21.947], [7.592, 5.755, 23.906], [7.601, 7.129, 22.433], [4.098, 0.503, 23.902], [2.342, 2.99, 22.149], [9.35, 0.469, 21.942], [2.338, 5.718, 21.951], [3.607, 2.786, 16.393], [0.082, 7.573, 16.161], [2.2, 4.113, 18.73], [6.192, 4.607, 14.578], [0.595, 5.751, 23.911], [2.353, 9.712, 23.534], [7.594, 1.676, 20.258], [9.344, 2.996, 22.141], [6.443, 4.1, 12.49], [5.024, 2.108, 13.527], [9.202, 9.49, 18.087], [4.086, 8.428, 17.256], [4.95, 8.463, 12.598], [3.114, 3.906, 13.974], [0.607, 7.15, 14.006], [0.608, 2.769, 18.168], [2.494, 1.48, 18.236], [9.381, 5.684, 16.492], [0.554, 1.739, 16.239], [4.235, 10.494, 16.036], [0.524, 1.662, 20.193], [10.386, 3.042, 14.282], [9.419, 0.019, 15.895], [6.03, 1.339, 15.526], [9.07, 1.671, 18.161], [1.39, 4.294, 15.945], [4.156, 6.923, 20.3], [4.158, 4.423, 20.152]]}, "structure_after_r2SCAN": {"cell_angstrom": [10.5, 10.5, 29.0], "elements": "Si O Si O O O O O O Si O O Si O O O Si O O O Si O O O Si O O O O O Si O Si Si Si Si Si Si O O O O O Si Si O O O Si O O Si O Si Si O O Si O Si O O O O Si O O O O O Si O O O O Hf O O O O Hf O O Hf O Hf Hf O O O O O Hf O Hf O Hf O Hf Hf Hf O Hf O Hf O Hf O Hf O O Hf O O Hf O Hf O O O O O O Hf Hf Hf Hf O O O O Hf O O O O O O O O O Hf O O La O O La O O La Lu O Lu O O O La La La O O O O", "tags": "11010110011110111000000011111010111100011100100100101001100110111001000112222112122212121111211211121212221122211211221112111221122222221111221211111111111111111111", "positions_angstrom": [[6.903, 8.315, 14.681], [7.653, 7.332, 15.794], [9.562, 9.841, 6.321], [0.308, 9.096, 12.01], [8.583, 8.67, 5.713], [2.474, 1.873, 13.728], [1.054, 1.065, 11.585], [3.155, 3.699, 7.876], [9.185, 4.072, 5.616], [3.91, 6.858, 10.646], [2.793, 0.286, 9.718], [1.39, 8.503, 9.7], [8.004, 7.772, 9.423], [2.905, 9.26, 7.609], [3.95, 8.243, 9.749], [6.486, 2.962, 10.326], [2.767, 9.226, 9.23], [1.441, 1.63, 7.312], [7.373, 2.01, 5.796], [2.531, 6.176, 7.326], [7.741, 3.559, 6.247], [5.068, 5.57, 7.606], [2.299, 7.861, 5.385], [6.284, 1.317, 8.067], [2.226, 1.571, 10.548], [1.486, 2.679, 9.602], [9.347, 8.678, 9.678], [3.382, 2.366, 11.354], [7.246, 9.886, 14.935], [8.574, 0.166, 7.338], [6.455, 7.405, 11.906], [7.752, 3.458, 7.903], [3.12, 4.481, 15.0], [6.814, 2.606, 8.888], [3.703, 2.6, 12.956], [3.551, 8.395, 12.888], [7.122, 0.737, 6.811], [2.515, 6.272, 5.708], [0.587, 4.054, 7.331], [7.381, 7.956, 13.184], [2.847, 8.063, 14.29], [3.383, 5.63, 9.706], [2.121, 0.061, 5.408], [1.067, 1.28, 5.743], [8.978, 5.706, 11.01], [4.037, 5.784, 5.231], [10.129, 0.573, 5.408], [10.289, 6.76, 11.267], [3.575, 5.255, 8.16], [0.416, 9.106, 6.833], [5.765, 7.144, 17.697], [7.108, 8.424, 6.412], [9.378, 4.215, 11.407], [5.492, 5.781, 6.045], [1.964, 9.177, 6.283], [6.974, 8.224, 10.562], [8.543, 2.241, 13.95], [1.657, 3.068, 8.048], [7.347, 8.009, 7.971], [1.287, 10.294, 12.603], [8.522, 6.218, 9.496], [6.373, 9.893, 6.252], [3.883, 5.687, 15.74], [2.818, 9.801, 12.404], [0.092, 8.257, 10.622], [0.985, 2.749, 5.034], [1.237, 5.369, 5.16], [5.321, 6.352, 11.213], [6.233, 7.219, 5.779], [6.572, 4.59, 5.719], [0.334, 4.105, 5.731], [7.627, 6.034, 11.843], [0.386, 9.834, 19.271], [2.109, 8.517, 21.603], [0.346, 3.583, 23.418], [3.858, 7.403, 21.89], [5.604, 5.996, 21.404], [7.34, 9.896, 19.526], [5.924, 9.892, 17.428], [7.362, 0.776, 23.355], [5.553, 0.526, 19.168], [3.854, 3.587, 23.417], [0.353, 0.774, 23.361], [3.852, 2.152, 21.892], [0.361, 6.838, 19.762], [0.358, 7.4, 21.897], [8.996, 5.965, 19.382], [7.35, 3.586, 23.414], [5.412, 4.538, 17.668], [7.535, 4.509, 16.383], [2.009, 7.396, 17.782], [5.42, 7.825, 15.084], [9.101, 4.736, 22.991], [9.559, 4.629, 18.019], [7.331, 8.522, 18.023], [2.097, 0.74, 21.406], [9.042, 0.582, 19.217], [2.887, 7.182, 11.892], [7.304, 3.355, 18.039], [2.1, 4.735, 22.992], [2.256, 6.064, 19.285], [5.602, 3.268, 21.596], [0.329, 8.484, 17.588], [3.851, 6.027, 23.358], [0.348, 2.15, 21.889], [3.864, 8.835, 23.418], [5.907, 5.804, 15.881], [3.756, 9.987, 18.973], [5.603, 4.737, 22.986], [7.358, 8.836, 23.416], [5.609, 8.52, 21.595], [5.522, 5.9, 19.308], [9.595, 5.301, 14.082], [9.101, 5.996, 21.411], [3.753, 3.318, 18.143], [5.632, 2.045, 17.73], [9.111, 9.988, 22.987], [9.112, 8.518, 21.603], [3.873, 1.947, 19.734], [7.301, 4.722, 19.473], [7.322, 7.241, 19.752], [0.363, 8.832, 23.424], [0.739, 10.515, 14.09], [2.079, 0.474, 19.294], [2.165, 1.144, 15.656], [7.354, 2.152, 21.885], [5.611, 9.985, 22.987], [9.075, 7.273, 17.893], [1.403, 10.008, 16.749], [5.606, 0.743, 21.404], [7.349, 6.028, 23.364], [7.358, 7.403, 21.891], [3.855, 0.776, 23.36], [2.099, 3.264, 21.606], [9.107, 0.742, 21.4], [2.094, 5.992, 21.408], [3.451, 3.111, 15.916], [0.013, 7.668, 15.72], [1.954, 4.422, 18.11], [6.138, 5.052, 14.142], [0.352, 6.025, 23.368], [2.11, 9.985, 22.992], [7.379, 1.942, 19.728], [9.1, 3.27, 21.598], [7.09, 3.726, 12.688], [5.2, 2.142, 13.328], [8.984, 9.769, 17.5], [3.82, 8.554, 16.702], [5.098, 8.434, 12.474], [3.521, 4.166, 13.408], [0.846, 6.886, 13.773], [0.372, 3.006, 17.766], [2.272, 1.764, 17.719], [9.2, 5.855, 16.068], [0.426, 2.292, 15.718], [3.894, 10.659, 15.566], [0.286, 1.909, 19.666], [10.556, 3.327, 13.468], [9.318, 0.505, 15.406], [5.776, 1.184, 15.416], [8.824, 1.913, 17.591], [1.55, 4.871, 14.847], [3.903, 7.186, 19.769], [3.887, 4.692, 19.623]]}, "run_times": ["melt and quench of 2 cells with the learned potential PET-MAD, 64 runs (164 atoms): 2,238 to 6,788 s each on 4 vCPUs (AMD EPYC, Intel Xeon).", "r²SCAN relaxation, 128 runs (164 atoms): 142 to 1,430 s each on 16 vCPUs (AMD EPYC, Intel Xeon).", "HSE06 single point, 4 runs (164 atoms): 454 to 847 s each on 16 vCPUs (AMD EPYC, Intel Xeon)."]}